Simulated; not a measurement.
{"formula": "BaCaN", "space_group": "R3m", "property": "plasma frequency and Fermi velocity", "method": {"name": "r²SCAN+rVV10", "program": "The DFT code and BoltzTraP2 26.3.1", "known_error": "In our tests on 28 metals, its plasma frequencies missed the measured ones by 13% in the median and were mostly too high, most of all in the magnets Fe and FeSn, at 1.7 and 2.6 times the measured."}, "notes": ["BoltzTraP2 interpolated the bands from 290 irreducible k-points. The sums over the Fermi surface are at 300 K, without spin–orbit coupling. The plasma frequency is Drude's, unscreened. All electrons are taken to have one mean free path λ, which isn't calculated. Correlations that make electrons heavier are left out."], "values": {"plasma_frequency_eV": 2.51, "rms_fermi_velocity_1e5_m_per_s": 4.56, "resistivity_times_mean_free_path_1e-16_ohm_m2": 35.9, "lowest_plasma_frequency_eV": 1.04, "highest_plasma_frequency_eV": 2.99, "resistivity_times_mean_free_path_along_best_axis_1e-16_ohm_m2": 25.5, "resistivity_times_mean_free_path_along_worst_axis_1e-16_ohm_m2": 202}, "structure": {"cell": {"a": 3.76, "c": 21.017}, "sites": [["Ba", "3a", 0, 0, 0], ["Ca", "3a", 0, 0, 0.4647], ["N", "3a", 0, 0, 0.7399]], "relaxed_in": "r²SCAN+rVV10", "starting_structure": "a calculated one from the Open Quantum Materials Database"}, "ground_state": {"method": "r²SCAN+rVV10", "program": "dft", "energy_above_hull_meV_per_atom": 49, "magnetic_order": "none"}, "notes_on_the_results": {"notes": ["The plasma frequency is 2.99 eV in the ab plane and 1.04 along c, with a root mean square of 2.51. On their own k-mesh, these sums have 0.33 states per eV and atom at the Fermi level.", "The resistivity times λ is 25.5 × 10⁻¹⁶ Ω m² in the ab plane and 202 along c, with a harmonic mean of 35.9."]}, "run_times": {"this_property": ["r²SCAN+rVV10 single point with band energies, 3 runs (3 atoms, 578 k-points): from 14 s (bands at 98 k-points) to 23 s (bands at 320 k-points) on 4 vCPUs (AMD EPYC), summing to 58 s.", "BoltzTraP2, band interpolation and Boltzmann transport, 2 runs (3 atoms, 1 band): 3 s (98 irreducible k-points) and 3 s (290 irreducible k-points) on 4 vCPUs (AMD EPYC).", "Together these used 4.3 vCPU-minutes."]}}